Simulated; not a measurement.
{"formula": "RbTlF4", "space_group": "Pbcm", "property": "effective masses", "method": {"name": "r²SCAN without spin–orbit coupling or phonons, as the bare bands' conductivity masses, averaged over each edge's carriers at 300 K", "program": "The DFT code and BoltzTraP2 26.3.1", "known_error": "We have no test on bands as narrow as its holes', whose masses depend strongly on the functional, and whose real carriers often hop as small polarons, while in our tests the electrons' masses of 12 semiconductors were 8% off HSE06's."}, "notes": ["A carrier's mass is the harmonic mean over directions.", "The distance to the next band is the least at one k-point, among the states within 0.1 eV of the edge.", "Spin–orbit coupling on its heavy atoms can change the masses markedly.", "Coordinates of k are in the reciprocal axes of the conventional cell.", "The remaining notes are on the crystal's structure and ground state.", "The crystal's relaxation began in space group Pca2_1 with 24 atoms in the primitive cell, and ended within 0.03 Å of the higher symmetry of space group Pbcm.", "The gap of a halide in r²SCAN is typically 25 to 35% too narrow, by our tests."], "caution": "The crystal's structure or ground state is in some doubt; see the notes after the results.", "values": {"electron_mass_mₑ": 0.76, "electron_masses_by_direction_mₑ": {"along c": 0.7, "along b": 0.72, "along a": 0.87}, "electron_density_of_states_mass_mₑ": 0.74, "effective_density_of_conduction_states_at_300_K_per_cm3": 1.6e+19, "conduction_bottom_at": "Γ", "distance_to_the_next_conduction_band_eV": 1.28, "hole_mass_mₑ": 3.5, "hole_masses_by_direction_mₑ": {"along c": 2.0, "along b": 4.3, "along a": 8.2}, "hole_density_of_states_mass_mₑ": 3.4, "effective_density_of_valence_states_at_300_K_per_cm3": 1.6e+20, "valence_top_at": "zone-boundary point k = (0.5, 0, 0)", "distance_to_the_next_valence_band_eV": 0.0}, "structure": {"cell": {"a": 6.226, "b": 8.295, "c": 8.429}, "sites": [["Rb", "4d", 0.4841, 0.1892, 0.25], ["Tl", "4a", 0, 0, 0], ["F", "4c", 0.1417, 0.25, 0], ["F", "4d", 0.1132, 0.5258, 0.25], ["F", "8e", 0.3017, 0.5772, 0.5671]], "relaxed_in": "r²SCAN", "starting_structure": "a calculated one from the Materials Project"}, "ground_state": {"method": "r²SCAN", "program": "dft", "energy_above_hull_meV_per_atom": 0, "magnetic_order": "none"}, "notes_on_the_results": {"notes": ["The remaining notes are on the crystal's structure and ground state.", "Learned potentials relaxed some other structures of this formula and put them higher, and DFT didn't calculate them, so one may still be lower."]}, "run_times": {"this_property": ["r²SCAN single point with band energies, 5 runs (24 atoms, 24 k-points): from 16 s (bands at 30 k-points) to 65 s (bands at 320 k-points) on 16 vCPUs (AMD EPYC), summing to 3.5 min.", "BoltzTraP2, band interpolation and Boltzmann transport (24 atoms, 6 bands, 431 irreducible k-points): 4 s on 4 vCPUs (AMD EPYC).", "Together these used 57 vCPU-minutes."]}}